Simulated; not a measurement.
{"formula": "Ba5CaTe6", "space_group": "C2/m", "property": "refractive index and optical absorption", "method": {"name": "r²SCAN+rVV10 by independent particles, moved to HSE06's gap, without excitons, local fields, phonons or spin–orbit coupling", "program": "dft", "known_error": "In our tests on 54 crystals with direct gaps over 1.2 eV, it missed the refractive index measured below the gap by 3% on average, while Abbe numbers were about a quarter too high, and absorption near the edge was often only half the measured."}, "notes": ["If p, d or f levels of Te form a band edge, spin–orbit coupling mixes them, which can brighten a weak or forbidden transition, though not one that parity forbids.", "The onsets share the error of HSE06's gap. In our tests on 150 semiconductors to which it gave 1 to 4 eV, HSE06 missed the measured gap by 0.3 eV on average, and was up to about 1 eV too narrow in ionic ones.", "Coordinates of k are in the reciprocal axes of the conventional cell.", "The remaining notes are on the crystal's structure and ground state.", "The gap in r²SCAN+rVV10 is typically 20 to 30% too narrow, by our tests.", "With spin–orbit coupling a gap in r²SCAN+rVV10 is usually too narrow, so it needn't be nearer the real one than the gap without."], "caution": "Some of these results are doubtful; see the notes after them.", "values": {"refractive_index_at_long_wavelengths": 2.35, "electronic_permittivity": 5.52, "refractive_index_at_589_nm": 2.56, "birefringence_at_long_wavelengths": 0.002, "birefringence_at_589_nm": 0.003, "abbe_number": null, "onset_of_direct_absorption_at_1_per_μm_eV": 2.71, "onset_above_band_gap_eV": 0.44, "onset_of_direct_absorption_at_10_per_μm_eV": 2.92, "direct_absorption_at_589_nm_per_μm": 0, "efficiency_of_an_ideal_solar_cell_0.5_μm_thick_by_direct_absorption_percent": 7.0}, "structure": {"cell": {"a": 8.469, "b": 14.666, "c": 8.464, "beta": 109.54}, "sites": [["Ba", "2a", 0, 0, 0], ["Ba", "4g", 0, 0.3306, 0], ["Ba", "4h", 0, 0.1658, 0.5], ["Ca", "2d", 0, 0.5, 0.5], ["Te", "4i", 0.2625, 0, 0.7427], ["Te", "8j", 0.2396, 0.3404, 0.7407]], "relaxed_in": "r²SCAN+rVV10", "starting_structure": "a calculated one from the Alexandria database"}, "ground_state": {"method": "r²SCAN+rVV10", "program": "dft", "energy_above_hull_meV_per_atom": 24, "magnetic_order": "none"}, "notes_on_the_results": {"notes": ["Every transition is moved up by 0.41 eV, which makes the least direct gap 2.69 eV, as in HSE06. The band gap in HSE06 is 2.27 eV, and without phonons nothing is absorbed between the two.", "The transition across r²SCAN+rVV10's least direct gap, at a point near k = (0, 0.87, 0), is forbidden or nearly so: its Kane energy 2|p|²/m is under 0.01 eV. The first transition at that point whose mean Kane energy is 1 eV or more lies 0.09 eV higher.", "The polarisations' onsets lie close together: their spread, from where one reaches 1 per μm to where all do, is 0.01 eV.", "Up to 10 eV, the mean ε₂, smoothed, has peaks of 8.6 at 5.9 eV and 2.0 at 9.4 eV.", "The mean index rises by 0.2465 from 656 to 486 nm, for an Abbe number of 6.3, which doesn't count, since the crystal absorbs at or near those wavelengths.", "Sunlight (AM1.5G) offers 9.4 mA/cm² above the band gap of 2.27 eV, of which a film 500 nm thick on a mirror, with no reflection at its front, absorbs 3.9 by direct transitions. With only the radiative loss of a perfect absorber with that gap, a film's efficiency would be 7.0%. With so indirect a gap a real film also absorbs with a phonon's help, as silicon does, and could be far more efficient.", "Spin–orbit coupling, which is left out, narrows the least direct gap by 0.22 eV, and may move the onsets by as much."]}, "run_times": {"this_property": ["HSE06 single point with band energies (12 atoms, 3×3×3 k-mesh, bands at 5 k-points): 49 s on 16 vCPUs (AMD EPYC).", "r²SCAN+rVV10 single point with independent-particle optics, 2 runs (12 atoms, 36 k-points): 47 s (1 k-point for the optics, 57 empty bands) and 16 min (113 empty bands) on 4 vCPUs (AMD EPYC).", "Together these used 80 vCPU-minutes."]}}